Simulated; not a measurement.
{"formula": "Cu6SnWS8", "space_group": "F-43m", "property": "point defect", "of": {"defect": "Sn vacancy"}, "method": {"name": "HSE06 supercell at one k-point, with the atoms held where r²SCAN left them after a search in PBEsol, and corrected for its size", "program": "VASP 6.6.1, with our DFT code for the band gap and the permittivities, and pydefect 0.10.1 for the correction", "known_error": "This sort of defect wasn't checked systematically, but donors' levels deeper than 0.1 eV were 0.3 eV from measured ones on average, and anion vacancies' 0.5 eV."}, "notes": ["The remaining notes are on the crystal's structure and ground state.", "r²SCAN puts Cu's and Ag's filled d levels too high, so such a compound's gap is typically 0.6 to 1.1 eV too narrow, and can close."], "caution": "Some of these results are doubtful; see the notes after them.", "values": {"host_band_gap_eV": 1.6, "stable_charges": null, "transition_levels": [{"charges": "+2/+1", "above_valence_band_eV": null, "below_conduction_band_eV": null}, {"charges": "+1/0", "above_valence_band_eV": null, "below_conduction_band_eV": null}, {"charges": "0/-1", "above_valence_band_eV": null, "below_conduction_band_eV": null}, {"charges": "-1/-2", "above_valence_band_eV": null, "below_conduction_band_eV": null}]}, "structure": {"cell": {"a": 10.808}, "sites": [["Cu", "24f", 0.2515, 0, 0], ["Sn", "4c", 0.25, 0.25, 0.25], ["W", "4a", 0, 0, 0], ["S", "16e", 0.3803, 0.3803, 0.3803], ["S", "16e", 0.8795, 0.8795, 0.8795]], "relaxed_in": "r²SCAN", "starting_structure": "a calculated one from the Materials Cloud three-dimensional crystals database, as copied in the data set Massive Atomic Diversity"}, "ground_state": {"method": "r²SCAN", "program": "our DFT code", "energy_above_hull_meV_per_atom": 0, "magnetic_order": "none"}, "notes_on_the_results": {"notes": ["Charges from +4 to −4 were calculated, in a supercell of 64 atoms whose images lie 10.8 Å apart. There, at one mean-value k-point, away from Γ, VASP relaxed 49 defect structures with PBEsol, and then, with r²SCAN, the best at each charge that the defect held. A relaxation stops, often at its first step in the second functional, once it is predicted to gain under 4 meV more in the first or 8 meV in the second, and that gain is counted. One that runs out of steps may have up to 50 meV left. The size correction (after Kumagai and Oba) uses a static permittivity of 8.4.", "VASP then ran HSE06 on six of the defect's structures and on the perfect cell, with the atoms held. Those are the states that were stable in r²SCAN or might become so, and the hybrid hasn't tested any other charge. The valence-band top is the perfect cell's highest level, moved by r²SCAN's step from its k-point to the true top, and the gap of 1.6 eV is HSE06's by our DFT code. These values leave out spin–orbit coupling, which narrows the ground state's gap by 0.03 eV.", "The study in r²SCAN has these doubts. A separate search, for the crystal's doping limits or its neutral vacancies, which our DFT code relaxed from a learned potential's guesses, found this defect lower, with a formation energy at the valence-band top of 2.21 eV at a charge of 0 and 3.86 eV at −1. So which charges are stable isn't settled, nor is any level or energy that this undercuts. With the Fermi level at the conduction-band bottom, Cu on Sn's site and a distant vacancy of Cu together cost 2.2 eV less, so there this vacancy may turn into such a pair. The closed shell at a charge of −4 didn't come out stable, but may be, since in r²SCAN the size correction and the valence-band top's move to HSE06's come to over two thirds of its level's height. The hybrid ran only on its structures, so a level beside a charge of +2, +1, 0, −1 and −3 isn't settled here either.", "As the Fermi level rises through the gap, the defect's charge seems to go from +2 to +1, then 0, then −1, then −2. (+2/+1) isn't settled, and came out 0.57 eV above the valence-band top and 1.03 eV below the conduction-band bottom. (+1/0) isn't settled, and came out 0.84 eV above the valence-band top and 0.76 eV below the conduction-band bottom. (0/−1) isn't settled, and came out 1.38 eV above the valence-band top and 0.22 eV below the conduction-band bottom. (−1/−2) isn't settled, and came out 1.39 eV above the valence-band top and 0.21 eV below the conduction-band bottom.", "Counting from the valence-band top, the study from r²SCAN's energies, in the same gap, has (+2/+1) at 0.57 eV; (+1/0) at 0.96 eV; (0/−3) at 1.18 eV. Not all of that study's levels are settled.", "At a charge of −2, its 4 nearest S (at first 2.44 Å away) move by up to 0.6 Å inwards, and two S have formed a bond of 2.15 Å. At a charge of −1, with one unpaired electron and 45% of the atoms' spin on one S, its 4 nearest S (at first 2.44 Å away) move by up to 0.1 Å outwards and 0.6 Å inwards, and two S have formed a bond of 2.17 Å. At a charge of 0, one S atom nearby moves 2.2 Å, into the empty site, and then has 2 S at 2.13 Å. At a charge of +1, with one unpaired electron and 66% of the atoms' spin on three S, one S atom nearby moves 2.6 Å, into the empty site, and then has 3 S at 2.16 to 2.45 Å. At a charge of +2, one S atom nearby moves 2.5 Å, into the empty site, and then has 3 S at 2.15 to 2.27 Å.", "At a charge of −2 or above, the vacancy's holes can bond the anions around it in many ways. So further starting structures brought those anions together, or moved one towards the empty site. The most promising new structures, if any, were also relaxed in r²SCAN, and count where it finds them clearly lower. A still lower one isn't ruled out. That near the conduction-band bottom, and at so high a charge, (−1/−2) may not lie in the gap at all, given the error of the correction for the cell's size.", "At a charge of +1 and +2 it has in effect become S on Sn's site beside a vacancy of S. No barrier to that change was calculated, so a plain vacancy may persist, with other levels. Only the nearest neighbours are listed, so longer bonds may be left out.", "The remaining notes are on the crystal's structure and ground state.", "Learned potentials relaxed some other structures of this formula and put them higher, and DFT didn't calculate them, so one may still be lower."]}, "run_times": {"this_property": ["Our DFT code, r²SCAN single point (16 atoms, 3×3×3 k-mesh): 11 s on 4 vCPUs (AMD EPYC).", "Our DFT code, HSE06 single point (16 atoms, 4×4×4 k-mesh): 38 s on 16 vCPUs (AMD EPYC).", "Our DFT code, r²SCAN single point with band energies (16 atoms, 4×4×4 k-mesh, bands at 4 k-points): 13 s on 4 vCPUs (AMD EPYC).", "Our DFT code, r²SCAN DFPT Γ-point phonons, permittivity and Born charges with their ground state (16 atoms, 5×5×5 k-mesh, further k-points of its own for the field's response): 98 s on 16 vCPUs (AMD EPYC).", "pydefect, finite-size charge corrections, 52 runs: 2 to 6 s each on 4 vCPUs, summing to 2.4 min.", "Its runs, timed or not, include those on the perfect crystal, and the semilocal search for the defect's structures."]}}